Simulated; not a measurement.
{"series": "The ions of FeF2(CO)ₙ, in the gas", "what_changes": "the number of CO ligands, n", "about": "These values are gathered from the members' own records, and the series may have further members that aren't given here. A pair of members is compared in the methods that have both. The methods disagree on it if two put it in opposite orders, each by more than any stated margin, and it's otherwise too close to tell if one is within that margin. Signs are counted likewise. A percentage is null where the mean size is within the margin. Agreement between methods doesn't show that they're right.", "quantities": [{"quantity": "the vertical ionisation energy, in eV", "methods_and_checks": ["Single points in PySCF, in a triple-zeta basis with diffuse functions (quadruple zeta for CCSD(T)), on ωB97X-D3(BJ) structures, with a shared spin–orbit shift and, unless the value is vertical, zero-point energy. A member may never have been made. The check that follows covers only the members that are marked as within it. On 24 measured vertical ionisation energies of transition metals' compounds (d⁰ and d¹⁰ halides and oxides, metallocenes and two carbonyls), ωB97M-V is off by a mean of 0.22 eV (2.3%), which passes the limit of 5% that was set beforehand, as do its trends."], "members": [{"member": "FeF2", "ωB97M-V": 11.14, "PBE0-D3(BJ)": 10.93, "r²SCAN-D4": 10.56, "B2GP-PLYP-D3(BJ)": 11.13, "CCSD(T)": 10.89}, {"member": "FeF2(CO)", "ωB97M-V": 10.22, "PBE0-D3(BJ)": 10.03, "r²SCAN-D4": 9.77, "B2GP-PLYP-D3(BJ)": 10.16, "CCSD(T)": 9.95}, {"member": "FeF2(CO)2", "ωB97M-V": 9.52, "PBE0-D3(BJ)": 9.38, "r²SCAN-D4": 9.24, "B2GP-PLYP-D3(BJ)": 9.41, "CCSD(T)": 9.23}, {"member": "FeF2(CO)3", "ωB97M-V": 9.14, "PBE0-D3(BJ)": 8.97, "r²SCAN-D4": 8.81, "B2GP-PLYP-D3(BJ)": 9.0}, {"member": "FeF2(CO)4", "note": "The methods disagree on the spin of FeF2(CO)4: the quintet is lower in ωB97M-V, by up to 0.15 eV. The relaxed FeF2(CO)4 is taken as the singlet in every method.", "ωB97M-V": 9.48, "PBE0-D3(BJ)": 9.34, "r²SCAN-D4": 9.32, "B2GP-PLYP-D3(BJ)": 9.54}], "agreement": {"margin": 0.05, "all methods": {"on_each_member's_sign": {"agree": 5, "disagree": 0}, "on_each_pair's_order": {"agree": 9, "disagree": 0, "too_close_to_tell": 1}}, "PBE0-D3(BJ) against ωB97M-V": {"on_each_member's_sign": {"agree": 5, "disagree": 0}, "on_each_pair's_order": {"agree": 9, "disagree": 0, "too_close_to_tell": 1}, "mean_difference": -0.17, "mean_absolute_difference_as_percent_of_the_mean_size": 1.7, "mean_absolute_difference_in_changes_between_members_as_percent_of_their_mean_size": 4.0}, "r²SCAN-D4 against ωB97M-V": {"on_each_member's_sign": {"agree": 5, "disagree": 0}, "on_each_pair's_order": {"agree": 9, "disagree": 0, "too_close_to_tell": 1}, "mean_difference": -0.36, "mean_absolute_difference_as_percent_of_the_mean_size": 3.6, "mean_absolute_difference_in_changes_between_members_as_percent_of_their_mean_size": 21.3}, "B2GP-PLYP-D3(BJ) against ωB97M-V": {"on_each_member's_sign": {"agree": 5, "disagree": 0}, "on_each_pair's_order": {"agree": 9, "disagree": 0, "too_close_to_tell": 1}, "mean_difference": -0.052, "mean_absolute_difference_as_percent_of_the_mean_size": 0.8, "mean_absolute_difference_in_changes_between_members_as_percent_of_their_mean_size": 10.5}, "CCSD(T) against ωB97M-V": {"on_each_member's_sign": {"agree": 3, "disagree": 0}, "on_each_pair's_order": {"agree": 3, "disagree": 0}, "mean_difference": -0.27, "mean_absolute_difference_as_percent_of_the_mean_size": 2.6, "mean_absolute_difference_in_changes_between_members_as_percent_of_their_mean_size": 2.5}}}, {"quantity": "the adiabatic ionisation energy, in eV", "methods_and_checks": ["Single points in PySCF, in a triple-zeta basis with diffuse functions (quadruple zeta for CCSD(T)), on ωB97X-D3(BJ) structures, with a shared spin–orbit shift and, unless the value is vertical, zero-point energy. A member may never have been made. Each ion has the lowest form that any start reached. Other isomers weren't searched for, and may lie lower. The check that follows covers only the members that are marked as within it. On 23 measured adiabatic ionisation energies of transition metals' compounds (small oxides, carbonyls, Cp compounds and three monofluorides), ωB97M-V is off by a mean of 0.22 eV (2.9%), which passes the limit of 5% that was set beforehand, as do its trends."], "members": [{"member": "FeF2", "ωB97M-V": 10.96, "PBE0-D3(BJ)": 10.76, "r²SCAN-D4": 10.38, "B2GP-PLYP-D3(BJ)": 10.97, "CCSD(T)": 10.73}, {"member": "FeF2(CO)", "ωB97M-V": 9.98, "PBE0-D3(BJ)": 9.78, "r²SCAN-D4": 9.53, "B2GP-PLYP-D3(BJ)": 9.92, "CCSD(T)": 9.69}, {"member": "FeF2(CO)2", "note": "The methods disagree on the spin of FeF2(CO)2⁺: the quartet is lower in r²SCAN-D4, by up to 0.17 eV. The relaxed FeF2(CO)2⁺ is taken as the sextet in every method.", "ωB97M-V": 9.25, "PBE0-D3(BJ)": 9.12, "r²SCAN-D4": 9.01, "B2GP-PLYP-D3(BJ)": 9.17, "CCSD(T)": 8.98}, {"member": "FeF2(CO)3", "note": "The methods disagree on the spin of FeF2(CO)3⁺: the quartet is lower in PBE0-D3(BJ) and r²SCAN-D4, by up to 0.33 eV. The relaxed FeF2(CO)3⁺ is taken as the sextet in every method.", "ωB97M-V": 8.86, "PBE0-D3(BJ)": 8.69, "r²SCAN-D4": 8.55, "B2GP-PLYP-D3(BJ)": 8.76}, {"member": "FeF2(CO)4", "note": "The methods disagree on the spin of FeF2(CO)4: the quintet is lower in ωB97M-V, by up to 0.15 eV. The relaxed FeF2(CO)4 is taken as the singlet in every method. The methods disagree on the spin of FeF2(CO)4⁺: the doublet is lower in r²SCAN-D4, by up to 0.43 eV. The relaxed FeF2(CO)4⁺ is taken as the sextet in every method. Its own record has more doubts.", "ωB97M-V": 8.35, "PBE0-D3(BJ)": 8.41, "B2GP-PLYP-D3(BJ)": 8.42}]}, {"quantity": "the adiabatic electron affinity, in eV", "methods_and_checks": ["Single points in PySCF, in a triple-zeta basis with diffuse functions (quadruple zeta for CCSD(T)), on ωB97X-D3(BJ) structures, with a shared spin–orbit shift and, unless the value is vertical, zero-point energy. A member may never have been made. Each ion has the lowest form that any start reached. Other isomers weren't searched for, and may lie lower. The check that follows covers only the members that are marked as within it. On 36 measured adiabatic electron affinities of transition metals' compounds (mostly oxides and carbonyls, with only two halides), ωB97M-V is off by a mean of 0.20 eV (9.8%), which passes the limit of 12% that was set beforehand, as do its trends."], "members": [{"member": "FeF2", "note": "In the reference determinant of CCSD(T), FeF2⁻ is a mixture of spins (⟨S²⟩ is 4.22, against 3.75 for a pure quartet), which makes CCSD(T) and B2GP-PLYP-D3(BJ) less sure.", "ωB97M-V": 1.5, "PBE0-D3(BJ)": 1.34, "r²SCAN-D4": 1.53, "B2GP-PLYP-D3(BJ)": 1.22, "CCSD(T)": 1.36}, {"member": "FeF2(CO)", "note": "In ωB97M-V, FeF2(CO)⁻ is a mixture of spins (⟨S²⟩ is 4.11, against 3.75 for a pure quartet), and no energy is corrected for that.", "ωB97M-V": 1.49, "PBE0-D3(BJ)": 1.76, "r²SCAN-D4": 2.17, "B2GP-PLYP-D3(BJ)": 1.28, "CCSD(T)": 1.64}, {"member": "FeF2(CO)2", "note": "The methods disagree on the spin of FeF2(CO)2⁻: the doublet is lower in r²SCAN-D4, by up to 0.08 eV. The relaxed FeF2(CO)2⁻ is taken as the quartet in every method. In ωB97M-V, FeF2(CO)2⁻ is a mixture of spins (⟨S²⟩ is 4.15, against 3.75 for a pure quartet), and no energy is corrected for that.", "ωB97M-V": 1.65, "PBE0-D3(BJ)": 2.03, "r²SCAN-D4": 2.51, "B2GP-PLYP-D3(BJ)": 1.6, "CCSD(T)": 1.81}, {"member": "FeF2(CO)3", "note": "ωB97M-V lies 0.52 eV outside the other functionals' range for this value, so the main value is unsure. In smaller compounds of transition metals where it did so, CCSD(T) usually lay towards the others. In r²SCAN-D4 the adiabatic affinity is above the vertical detachment energy, by up to 0.13 eV in electronic energy, which a method's own lowest structures and states couldn't give. These are single points on ωB97X-D3(BJ)'s, so at least one of the two values is poor there. Its own record has more doubts.", "ωB97M-V": 1.55, "PBE0-D3(BJ)": 2.07, "r²SCAN-D4": 3.27, "B2GP-PLYP-D3(BJ)": 2.13}, {"member": "FeF2(CO)4", "note": "FeF2(CO)4⁻ has 1 stretched or broken Fe–F bond (2.81 Å) and 1 new F–C contact at a bonding distance (1.43 Å). So this value isn't comparable with an intact ion's. The methods disagree on the spin of FeF2(CO)4: the quintet is lower in ωB97M-V, by up to 0.15 eV. The relaxed FeF2(CO)4 is taken as the singlet in every method. ωB97M-V lies 0.61 eV outside the other functionals' range for this value, so the main value is unsure. In smaller compounds of transition metals where it did so, CCSD(T) usually lay towards the others. Its own record has more doubts.", "ωB97M-V": 1.96, "PBE0-D3(BJ)": 2.57, "r²SCAN-D4": 2.62, "B2GP-PLYP-D3(BJ)": 2.69}], "agreement": {"margin": 0.05, "all methods": {"on_each_member's_sign": {"agree": 5, "disagree": 0}, "on_each_pair's_order": {"agree": 6, "disagree": 2, "too_close_to_tell": 2}}, "PBE0-D3(BJ) against ωB97M-V": {"on_each_member's_sign": {"agree": 5, "disagree": 0}, "on_each_pair's_order": {"agree": 7, "disagree": 0, "too_close_to_tell": 3}, "mean_difference": 0.324, "mean_absolute_difference_as_percent_of_the_mean_size": 23.8, "mean_absolute_difference_in_changes_between_members_as_percent_of_their_mean_size": 164.2}, "r²SCAN-D4 against ωB97M-V": {"on_each_member's_sign": {"agree": 5, "disagree": 0}, "on_each_pair's_order": {"agree": 6, "disagree": 2, "too_close_to_tell": 2}, "mean_difference": 0.79, "mean_absolute_difference_as_percent_of_the_mean_size": 48.5, "mean_absolute_difference_in_changes_between_members_as_percent_of_their_mean_size": 328.4}, "B2GP-PLYP-D3(BJ) against ωB97M-V": {"on_each_member's_sign": {"agree": 5, "disagree": 0}, "on_each_pair's_order": {"agree": 7, "disagree": 1, "too_close_to_tell": 2}, "mean_difference": 0.154, "mean_absolute_difference_as_percent_of_the_mean_size": 22.7, "mean_absolute_difference_in_changes_between_members_as_percent_of_their_mean_size": 257.8}, "CCSD(T) against ωB97M-V": {"on_each_member's_sign": {"agree": 3, "disagree": 0}, "on_each_pair's_order": {"agree": 2, "disagree": 0, "too_close_to_tell": 1}, "mean_difference": 0.0567, "mean_absolute_difference_as_percent_of_the_mean_size": 9.7, "mean_absolute_difference_in_changes_between_members_as_percent_of_their_mean_size": 187.5}}}, {"quantity": "the peak of the total cross section for ionisation by electrons, in Å²", "methods_and_checks": ["The binary-encounter-Bethe (BEB) model, on PySCF's Hartree–Fock orbitals with its threshold moved to DFT's ionisation energy, or on G₀W₀'s levels from ωB97X-D3(BJ). Both have core potentials beyond Ne. On 1 measured peak cross section of a transition metal's compound, BEB on Hartree–Fock's levels is off by 0.30 Å² (2.0%), but that is too few to judge."], "members": [{"member": "FeF2", "BEB on Hartree–Fock's levels": 4.94, "BEB on G₀W₀'s levels": 6.03}, {"member": "FeF2(CO)", "BEB on Hartree–Fock's levels": 7.23, "BEB on G₀W₀'s levels": 8.84}, {"member": "FeF2(CO)2", "BEB on Hartree–Fock's levels": 9.52, "BEB on G₀W₀'s levels": 11.7}, {"member": "FeF2(CO)3", "BEB on Hartree–Fock's levels": 12.1, "BEB on G₀W₀'s levels": 14.8}, {"member": "FeF2(CO)4", "note": "The methods disagree on the spin of FeF2(CO)4: the quintet is lower in ωB97M-V, by up to 0.15 eV. The relaxed FeF2(CO)4 is taken as the singlet in every method.", "BEB on Hartree–Fock's levels": 14.5, "BEB on G₀W₀'s levels": 18.0}], "agreement": {"BEB on G₀W₀'s levels against BEB on Hartree–Fock's levels": {"on_each_member's_sign": {"agree": 5, "disagree": 0}, "on_each_pair's_order": {"agree": 10, "disagree": 0}, "mean_difference": 2.22, "mean_absolute_difference_as_percent_of_the_mean_size": 22.9, "mean_absolute_difference_in_changes_between_members_as_percent_of_their_mean_size": 24.6}}}, {"quantity": "the mean static electronic polarisability, in Å³", "methods_and_checks": ["ωB97M-V without its VV10 term, in PySCF, with all electrons in x2c-TZVPPall and diffuse functions. The polarisability is the electronic part alone, from the dipole in small static fields. The check that follows covers only the members that are marked as within it. On 16 measured polarisabilities (of hydrides, halides, three metallocenes and OsO4), ωB97M-V is off by a mean of 0.31 Å³ (3.6%), which passes the limit of 6% that was set beforehand, as do its trends."], "members": [{"member": "FeF2", "ωB97M-V": 3.43}, {"member": "FeF2(CO)", "ωB97M-V": 5.62}, {"member": "FeF2(CO)2", "ωB97M-V": 7.91}, {"member": "FeF2(CO)3", "ωB97M-V": 9.94}, {"member": "FeF2(CO)4", "note": "The methods disagree on the spin of FeF2(CO)4: the quintet is lower in ωB97M-V, by up to 0.15 eV. The relaxed FeF2(CO)4 is taken as the singlet in every method.", "ωB97M-V": 12.3}]}]}